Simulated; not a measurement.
{"formula": "La2Nb2O5S2", "space_group": "I4/mmm", "property": "plasma frequency and Fermi velocity", "method": {"name": "r²SCAN", "program": "The DFT code and BoltzTraP2 26.3.1", "known_error": "In our tests on 28 metals, its plasma frequencies missed the measured ones by 13% in the median and were mostly too high, most of all in the magnets Fe and FeSn, at 1.7 and 2.6 times the measured."}, "notes": ["BoltzTraP2 interpolated the bands from 2604 irreducible k-points. The sums over the Fermi surface are at 300 K, without spin–orbit coupling. The plasma frequency is Drude's, unscreened. All electrons are taken to have one mean free path λ, which isn't calculated. Correlations that make electrons heavier are left out.", "These are the figures of the magnetic order that is given, and can change much with that order.", "The remaining notes are on the crystal's structure and ground state.", "Without a U, r²SCAN can turn an insulating oxide or halide with moments into a metal.", "r²SCAN can give a metal moments that are too large, or that the real one lacks, and can choose the wrong order."], "caution": "Some of these results are doubtful; see the notes after them.", "structure": {"cell": {"a": 4.068, "c": 22.856}, "sites": [["La", "4e", 0, 0, 0.3351], ["Nb", "4e", 0, 0, 0.0826], ["O", "2a", 0, 0, 0], ["O", "8g", 0, 0.5, 0.0958], ["S", "4e", 0, 0, 0.2016]], "relaxed_in": "r²SCAN", "starting_structure": "a calculated one from the Alexandria database"}, "values": {"plasma_frequency_eV": 2.54, "rms_fermi_velocity_1e5_m_per_s": 4.74, "resistivity_times_mean_free_path_1e-16_ohm_m2": 36.7, "lowest_plasma_frequency_eV": 0.02, "highest_plasma_frequency_eV": 3.11, "resistivity_times_mean_free_path_along_best_axis_1e-16_ohm_m2": 24.5, "resistivity_times_mean_free_path_along_worst_axis_1e-16_ohm_m2": null}, "ground_state": {"method": "r²SCAN", "program": "dft", "energy_above_hull_meV_per_atom": 93, "magnetic_order": "antiferromagnetic", "kind_of_order_is_decided_in_this_method": false}, "notes_on_the_results": {"notes": ["The plasma frequency is 3.11 eV in the ab plane and 0.02 along c, with a root mean square of 2.54. On their own k-mesh, these sums have 0.19 states per eV and atom at the Fermi level.", "The resistivity times λ is 24.5 × 10⁻¹⁶ Ω m² in the ab plane and over 100000 along c, with a harmonic mean of 36.7. A product of over 999 isn't given as a value, since it is only rough, and the k-mesh's noise can make it far too low.", "A plasma frequency under 0.2 eV may be mostly the k-mesh's noise.", "The remaining notes are on the crystal's structure and ground state.", "The magnetic order is undecided, since the lowest states are too close to rank with confidence."]}, "run_times": {"this_property": ["r²SCAN single point with band energies, 15 runs (22 atoms, 288 k-points, spin-polarised): from 23 s (bands at 36 k-points) to 1.9 min (bands at 320 k-points) on 16 vCPUs (AMD EPYC), summing to 20 min.", "BoltzTraP2, band interpolation and Boltzmann transport, 6 runs (22 atoms, 16 bands): from 4 s (162 irreducible k-points) to 54 s (2,604 irreducible k-points) on 4 vCPUs (AMD EPYC), summing to 86 s.", "Together these used 5.6 vCPU-hours."]}}